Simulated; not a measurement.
{"material": "amorphous SiO₂/largely crystalline HfO₂ with an oxide layer of 50% Ac and 50% P", "family": "dipole layers between amorphous silica and largely crystalline hafnia", "design": {"dopant": "P", "codopant": "Ac", "share": 50}, "added_cations_1e14_per_cm2": {"Ac": 3.63, "P": 3.63}, "method": "Learned potentials made this structure. NEP89 quenched the two films, and PET-MAD relaxed them, and then, with every mass set to 25 u, melted the middle of the stack at 5000 K, held it at 3200 K for 4.5 ps, cooled it to 1400 K in 9 ps and then to 100 K, and relaxed it. r²SCAN at 500 eV (PAW, Γ point, dipole correction) then relaxed it for up to 12 steps, towards 0.12 eV/Å. Atoms tagged 0 stayed where the potentials put them, and those tagged 2 moved as one body. The undoped stacks' and crystalline oxides' values were calculated beforehand in the DFT code, with the same PAW files. A threshold shift is the vacuum step of a blank, which is the same stack with a layer of HfO₂, less this stack's. In trials with P alone, no chain of bonds joined the silica to the hafnia in 3 of 16 cells. The shift of such a cell is that of two separate faces with the oxide between them, and not of a bonded gate stack.", "check_against_measurements": "This method missed its check: for six elements, differences between mean shifts were 0.32 V off, where 0.25 was allowed and predicting no change gives 0.44. That supports a large change's direction, and not its size. The other quantities are unchecked. No measured shift was compared for Ac. No measured shift was compared for P.", "limits": "There is no silicon channel, gate metal or fixed charge, and the layer was put at the interface by hand. The potentials have no explicit long-range electrostatics. PET-MAD's energies favour large dipoles more than r²SCAN's do, so it probably exaggerates differences between layers. The slab's free faces can set its gap. The melt's height is fixed by an assumed volume for each oxide, which the added thickness mostly repeats.", "note": "This is one small glass. Its step scatters from glass to glass by 0.6 to 1.2 V, depending on the layer, so only the mean of many is a prediction. A state's shares are as the DFT code divides it among the atoms, and another division would give other shares.", "zero_of_the_shifts": "The blank only adds HfO₂ to HfO₂, which should shift nothing, yet its vacuum step lies 0.26 ± 0.05 V from that of the stack with no layer, for an unknown cause. So the zero of these shifts is unsure by about that much, and those from the blank were mostly more negative than the measured ones.", "threshold_shift_of_all_cells_V": {"mean": -0.328, "standard_error": 0.091, "cells": 127, "mean_from_the_stack_with_no_layer": -0.067}, "r2SCAN": {"vacuum_step_hafnia_less_silica_eV": -0.547, "slab_gap_eV": 4.187, "highest_filled_state_shares": {"Si": 0.0, "O": 0.95, "Hf": 0.05, "P": 0.0, "Ac": 0.0}, "lowest_empty_state_shares": {"Si": 0.0, "O": 0.47, "Hf": 0.51, "P": 0.01, "Ac": 0.01}, "threshold_shift_V": -1.475, "largest_force_left_eV_per_angstrom": 0.077, "dopants": {"Ac": {"effective_coordination_number": 5.84, "oxygen_bond_angstrom": 2.551, "share_of_its_oxygens_on_Si": 0.17, "share_of_its_oxygens_on_Hf": 0.56}, "P": {"effective_coordination_number": 3.94, "oxygen_bond_angstrom": 1.536, "share_of_its_oxygens_on_Si": 0.19, "share_of_its_oxygens_on_Hf": 0.5}}, "Si_O_Si_bridges": 45, "oxygens_on_one_Si": 6, "O_O_bonds": 0}, "structure_from_the_learned_potentials": {"cell_angstrom": [10.5, 10.5, 30.0], "elements": "Si O Si O Si O Si Si O O O Si O Si O O O Si O O O O Si O Si O O O O Si O O O O O O Si Si Si Si Si O O O O O Si O O O O O O O O O Si O O O Si Si O O O Si O Si O O Si Si O O Hf Hf O O Hf O Hf O O O O Hf Hf O Hf O Hf O O Hf O O O O O Hf O Hf O O O O Hf O O O O Hf O O Hf O O Hf Hf O O Hf O Hf Hf O Hf O O O Hf O O O Hf O O O O O O Hf Hf O O O P P O Ac O O Ac O O P O Ac O O O O O O P O O Ac", "tags": "010100001111110111111101100110010010111010000111100000100001010011010010121221122121122112221112211121211111221211112211122212121221221222121222111111111111111111111111", "positions_angstrom": [[3.743, 9.258, 7.174], [1.952, 0.657, 14.406], [0.996, 9.025, 6.333], [4.197, 1.311, 10.802], [5.669, 6.847, 7.34], [3.729, 0.395, 7.388], [1.188, 6.043, 6.013], [9.689, 3.949, 5.782], [6.998, 6.538, 14.639], [1.47, 5.223, 12.14], [8.933, 1.496, 13.037], [8.693, 0.896, 9.147], [1.5, 7.175, 9.978], [1.249, 4.047, 11.014], [6.398, 7.084, 8.765], [7.992, 3.602, 12.025], [6.283, 1.225, 12.55], [6.657, 4.309, 11.464], [0.313, 4.546, 9.784], [8.478, 9.868, 9.671], [6.097, 5.233, 12.69], [2.088, 7.379, 19.397], [3.985, 4.706, 6.135], [5.955, 9.184, 10.694], [4.693, 0.987, 12.311], [5.349, 4.508, 5.209], [6.988, 3.467, 7.043], [8.944, 1.83, 10.408], [4.36, 9.928, 12.655], [10.188, 5.199, 8.448], [9.614, 4.097, 7.409], [7.985, 9.711, 12.257], [8.946, 6.193, 8.732], [3.477, 3.138, 6.373], [9.887, 6.081, 13.902], [4.702, 2.614, 8.455], [7.639, 0.52, 13.138], [0.893, 6.136, 13.393], [4.191, 2.771, 10.055], [4.295, 1.884, 7.07], [9.209, 2.537, 11.822], [2.595, 9.152, 6.025], [4.532, 5.652, 7.385], [8.241, 4.316, 5.077], [0.747, 9.041, 7.943], [2.695, 3.459, 10.401], [2.014, 7.961, 11.334], [8.035, 7.568, 10.748], [1.237, 7.704, 12.725], [8.18, 1.117, 6.038], [0.695, 7.567, 5.666], [9.844, 1.242, 8.048], [0.072, 10.287, 5.845], [0.232, 5.026, 5.196], [1.726, 9.428, 10.598], [2.716, 5.594, 5.61], [6.854, 4.629, 5.891], [5.634, 1.477, 6.258], [7.288, 1.22, 8.449], [5.357, 3.532, 10.907], [9.772, 1.103, 6.396], [7.608, 9.116, 10.813], [5.046, 8.304, 6.838], [3.22, 8.6, 8.567], [7.154, 5.144, 10.217], [7.651, 6.512, 9.594], [6.85, 6.189, 6.401], [1.713, 8.6, 9.148], [0.929, 5.877, 7.624], [10.278, 2.436, 5.598], [4.929, 8.643, 11.836], [7.044, 1.832, 6.953], [5.722, 1.047, 17.492], [3.104, 3.031, 22.911], [3.291, 10.058, 20.768], [1.856, 6.523, 24.497], [5.959, 4.778, 24.921], [1.626, 0.866, 17.87], [0.299, 1.228, 19.351], [0.709, 4.774, 24.923], [1.856, 3.025, 24.497], [4.052, 1.343, 21.194], [8.354, 3.025, 22.911], [4.879, 6.351, 19.428], [1.376, 5.365, 17.928], [9.768, 8.273, 23.393], [7.106, 3.026, 24.498], [3.732, 9.639, 16.303], [3.361, 3.201, 20.65], [0.712, 8.274, 24.917], [4.518, 8.277, 23.393], [5.633, 10.027, 23.107], [4.461, 4.739, 21.364], [5.926, 4.723, 18.567], [0.616, 7.782, 17.523], [0.711, 1.276, 24.92], [8.353, 6.529, 22.91], [9.624, 1.204, 21.169], [9.452, 9.999, 19.024], [3.605, 0.689, 17.4], [3.152, 4.779, 24.869], [8.075, 6.448, 20.404], [0.382, 6.522, 23.107], [5.301, 5.749, 16.978], [4.124, 8.314, 21.277], [1.353, 10.0, 20.26], [8.12, 10.033, 20.836], [9.613, 8.402, 21.264], [0.384, 3.026, 23.107], [3.102, 10.025, 22.909], [1.507, 2.651, 20.06], [9.769, 4.774, 23.394], [2.042, 5.0, 20.668], [4.199, 3.52, 18.877], [8.468, 10.148, 16.219], [3.627, 7.756, 11.503], [8.403, 1.279, 24.869], [1.855, 10.024, 24.494], [0.15, 8.47, 19.615], [9.63, 2.953, 19.17], [3.872, 1.926, 13.355], [9.769, 1.276, 23.393], [5.96, 1.276, 24.922], [7.104, 6.526, 24.496], [8.107, 2.886, 20.723], [3.153, 8.276, 24.868], [3.501, 6.416, 20.812], [3.152, 1.278, 24.862], [7.063, 4.688, 20.542], [8.4, 4.777, 24.866], [4.518, 4.777, 23.394], [9.554, 4.608, 21.245], [8.404, 8.276, 24.869], [8.352, 10.027, 22.912], [0.35, 4.534, 19.756], [5.632, 3.026, 23.109], [3.103, 6.526, 22.91], [5.961, 8.279, 24.92], [7.064, 1.148, 20.872], [0.38, 10.025, 23.107], [6.954, 2.79, 18.917], [4.52, 1.276, 23.391], [7.106, 10.026, 24.498], [5.632, 6.528, 23.106], [4.504, 6.298, 14.25], [7.201, 8.316, 20.233], [2.738, 1.946, 14.472], [6.794, 2.141, 17.507], [0.258, 3.005, 11.811], [1.827, 8.823, 15.121], [7.417, 0.083, 14.659], [7.56, 8.589, 16.838], [5.408, 8.048, 17.816], [2.964, 7.092, 17.038], [8.141, 1.474, 17.134], [5.872, 6.434, 13.653], [2.021, 3.257, 14.344], [8.881, 6.679, 16.009], [1.809, 6.237, 14.727], [9.971, 6.479, 19.541], [7.552, 6.108, 18.454], [5.897, 7.727, 12.78], [4.063, 9.964, 18.973], [3.549, 2.064, 15.815], [1.783, 6.846, 17.943], [6.394, 3.387, 16.72], [9.948, 9.095, 15.534], [3.471, 4.803, 15.833]]}, "structure_after_r2SCAN": {"cell_angstrom": [10.5, 10.5, 30.0], "elements": "Si O Si O Si O Si Si O O O Si O Si O O O Si O O O O Si O Si O O O O Si O O O O O O Si Si Si Si Si O O O O O Si O O O O O O O O O Si O O O Si Si O O O Si O Si O O Si Si O O Hf Hf O O Hf O Hf O O O O Hf Hf O Hf O Hf O O Hf O O O O O Hf O Hf O O O O Hf O O O O Hf O O Hf O O Hf Hf O O Hf O Hf Hf O Hf O O O Hf O O O Hf O O O O O O Hf Hf O O O P P O Ac O O Ac O O P O Ac O O O O O O P O O Ac", "tags": "010100001111110111111101100110010010111010000111100000100001010011010010121221122121122112221112211121211111221211112211122212121221221222121222111111111111111111111111", "positions_angstrom": [[3.743, 9.258, 7.174], [2.193, 0.323, 14.441], [0.996, 9.025, 6.333], [4.328, 1.22, 10.781], [5.669, 6.847, 7.34], [3.729, 0.395, 7.388], [1.188, 6.043, 6.013], [9.689, 3.949, 5.782], [7.221, 6.533, 14.536], [1.682, 5.057, 12.057], [8.977, 1.48, 13.068], [8.693, 0.839, 9.127], [1.535, 7.127, 9.938], [1.295, 3.935, 10.945], [6.398, 7.084, 8.765], [8.015, 3.541, 11.948], [6.362, 1.113, 12.604], [6.66, 4.27, 11.483], [0.339, 4.506, 9.751], [8.489, 9.777, 9.511], [6.109, 5.122, 12.769], [2.573, 6.871, 19.332], [3.985, 4.706, 6.135], [6.025, 9.156, 10.628], [4.785, 0.869, 12.304], [5.349, 4.508, 5.209], [6.988, 3.467, 7.043], [8.945, 1.677, 10.443], [4.451, 9.804, 12.621], [10.188, 5.199, 8.448], [9.614, 4.097, 7.409], [8.136, 9.727, 12.109], [8.946, 6.193, 8.732], [3.477, 3.138, 6.373], [10.026, 5.752, 13.683], [4.702, 2.614, 8.455], [7.751, 0.415, 13.13], [1.053, 5.925, 13.316], [4.231, 2.69, 10.065], [4.295, 1.884, 7.07], [9.231, 2.469, 11.812], [2.595, 9.152, 6.025], [4.532, 5.652, 7.385], [8.241, 4.316, 5.077], [0.747, 9.041, 7.943], [2.703, 3.298, 10.32], [2.092, 7.868, 11.308], [8.088, 7.532, 10.73], [1.403, 7.515, 12.715], [8.18, 1.117, 6.038], [0.695, 7.567, 5.666], [9.844, 1.242, 8.048], [0.072, 10.287, 5.845], [0.232, 5.026, 5.196], [1.746, 9.357, 10.625], [2.716, 5.594, 5.61], [6.854, 4.629, 5.891], [5.634, 1.477, 6.258], [7.288, 1.22, 8.449], [5.354, 3.495, 10.928], [9.772, 1.103, 6.396], [7.675, 9.08, 10.73], [5.046, 8.304, 6.838], [3.22, 8.6, 8.567], [7.102, 5.151, 10.241], [7.645, 6.488, 9.6], [6.85, 6.189, 6.401], [1.713, 8.58, 9.156], [0.929, 5.877, 7.624], [10.278, 2.436, 5.598], [5.02, 8.553, 11.759], [7.044, 1.832, 6.953], [6.34, 0.623, 17.285], [3.609, 2.489, 22.867], [3.82, 9.529, 20.707], [2.36, 5.981, 24.453], [6.463, 4.235, 24.877], [2.197, 0.423, 17.869], [0.826, 0.712, 19.305], [1.213, 4.232, 24.879], [2.36, 2.483, 24.453], [4.563, 0.806, 21.185], [8.858, 2.482, 22.867], [5.318, 5.777, 19.328], [1.872, 4.884, 17.836], [10.272, 7.731, 23.349], [7.61, 2.483, 24.454], [4.227, 9.321, 16.28], [3.874, 2.649, 20.6], [1.216, 7.732, 24.873], [5.022, 7.735, 23.349], [6.137, 9.485, 23.063], [4.964, 4.196, 21.315], [6.402, 4.202, 18.444], [1.033, 7.302, 17.49], [1.215, 0.734, 24.876], [8.857, 5.986, 22.866], [10.139, 0.684, 21.14], [9.96, 9.488, 19.029], [4.188, 0.365, 17.384], [3.656, 4.237, 24.825], [8.562, 5.913, 20.327], [0.886, 5.98, 23.063], [5.684, 5.176, 16.874], [4.624, 7.778, 21.214], [1.886, 9.463, 20.206], [8.638, 9.506, 20.792], [10.136, 7.868, 21.238], [0.888, 2.484, 23.063], [3.606, 9.482, 22.865], [1.999, 2.122, 20.077], [10.273, 4.231, 23.35], [2.565, 4.471, 20.577], [4.721, 2.843, 18.815], [8.777, 9.73, 16.075], [3.718, 7.679, 11.389], [8.907, 0.737, 24.825], [2.359, 9.482, 24.45], [0.641, 7.964, 19.585], [10.154, 2.432, 19.113], [3.917, 1.796, 13.31], [10.273, 0.734, 23.349], [6.464, 0.733, 24.878], [7.608, 5.984, 24.452], [8.628, 2.361, 20.664], [3.657, 7.733, 24.824], [4.006, 5.873, 20.752], [3.657, 0.735, 24.818], [7.579, 4.157, 20.492], [8.904, 4.234, 24.822], [5.022, 4.235, 23.35], [10.084, 4.06, 21.209], [8.908, 7.734, 24.825], [8.857, 9.485, 22.868], [0.854, 4.005, 19.708], [6.136, 2.484, 23.064], [3.607, 5.984, 22.866], [6.465, 7.736, 24.876], [7.586, 0.626, 20.799], [0.884, 9.482, 23.063], [7.502, 2.288, 18.834], [5.025, 0.733, 23.347], [7.611, 9.484, 24.454], [6.136, 5.986, 23.062], [4.685, 6.408, 14.342], [7.704, 7.781, 20.244], [2.9, 1.643, 14.543], [7.422, 1.707, 17.397], [0.279, 2.926, 11.741], [2.239, 8.491, 15.177], [7.647, -0.214, 14.585], [7.93, 8.191, 16.804], [5.803, 7.579, 17.744], [3.37, 6.696, 16.959], [8.776, 1.033, 17.05], [6.022, 6.423, 13.654], [2.089, 2.904, 14.538], [9.219, 6.265, 15.91], [1.921, 5.956, 14.682], [10.45, 5.938, 19.489], [7.978, 5.616, 18.381], [6.023, 7.619, 12.643], [4.628, 9.578, 18.928], [3.857, 1.741, 15.785], [2.217, 6.378, 17.88], [7.088, 2.971, 16.619], [10.266, 8.674, 15.457], [3.76, 4.485, 15.671]]}, "run_times": ["melt and quench of 2 cells with the learned potential PET-MAD, 64 runs (168 atoms): 2,144 to 7,727 s each on 4 vCPUs (AMD EPYC, Intel Xeon).", "r²SCAN relaxation, 127 runs (168 atoms): 392 to 2,006 s each on 16 vCPUs (AMD EPYC, Intel Xeon).", "HSE06 single point, 4 runs (168 atoms): 931 to 1,715 s each on 16 vCPUs (AMD EPYC, Intel Xeon)."]}